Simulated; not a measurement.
{"formula": "Rb3Ca2PaS6", "space_group": "C2/m", "property": "refractive index and optical absorption", "method": {"name": "r²SCAN+rVV10 by independent particles, moved to HSE06's gap, without excitons, local fields, phonons or spin–orbit coupling", "program": "dft", "known_error": "In our tests on 54 crystals with direct gaps over 1.2 eV, it missed the refractive index measured below the gap by 3% on average, while Abbe numbers were about a quarter too high, and absorption near the edge was often only half the measured."}, "notes": ["If p, d or f levels of Pa form a band edge, spin–orbit coupling mixes them, which can brighten a weak or forbidden transition, though not one that parity forbids, and can shrink the spread between polarisations. r²SCAN+rVV10 misplaces the f levels of Pa, so the transitions from or to them are unreliable.", "The onsets share the error of HSE06's gap. In our three tests on gaps that end in an empty f level, HSE06 without spin–orbit coupling lay 0 to 1.1 eV above the measured optical gap.", "Coordinates of k are in the reciprocal axes of the conventional cell.", "The remaining notes are on the crystal's structure and ground state.", "Few compounds of Pa have been made, so a missing competing phase is likelier than usual.", "The gap in r²SCAN+rVV10 is typically 20 to 30% too narrow, by our tests.", "With spin–orbit coupling a gap in r²SCAN+rVV10 is usually too narrow, so it needn't be nearer the real one than the gap without."], "caution": "Some of these results are doubtful; see the notes after them.", "values": {"refractive_index_at_long_wavelengths": 2.07, "electronic_permittivity": 4.29, "refractive_index_at_589_nm": 2.16, "refractive_index_at_589_nm_by_polarisation": {"perpendicular to the ab plane": 2.11, "along b": 2.18, "along a": 2.18}, "birefringence_at_long_wavelengths": 0.052, "birefringence_at_589_nm": 0.067, "abbe_number": 16, "onset_of_direct_absorption_at_1_per_μm_eV": 3.57, "onset_above_band_gap_eV": 0.04, "onset_of_direct_absorption_at_10_per_μm_eV": 3.86, "direct_absorption_at_589_nm_per_μm": 0, "efficiency_of_an_ideal_solar_cell_0.5_μm_thick_by_direct_absorption_percent": 0.7}, "structure": {"cell": {"a": 7.111, "b": 12.304, "c": 7.938, "beta": 107.28}, "sites": [["Rb", "2a", 0, 0, 0], ["Rb", "4g", 0, 0.3265, 0], ["Ca", "4h", 0, 0.166, 0.5], ["Pa", "2d", 0, 0.5, 0.5], ["S", "4i", 0.2533, 0, 0.6967], ["S", "8j", 0.2213, 0.3433, 0.694]], "relaxed_in": "r²SCAN+rVV10", "starting_structure": "a calculated one from the Alexandria database"}, "ground_state": {"method": "r²SCAN+rVV10", "program": "dft", "energy_above_hull_meV_per_atom": 0, "magnetic_order": "none"}, "notes_on_the_results": {"notes": ["Every transition is moved up by 1.09 eV, which makes the least direct gap 3.53 eV, as in HSE06. That is also its band gap.", "The transition across r²SCAN+rVV10's least direct gap, at the zone-boundary point k = (0, 1, 0.5), is weak: its Kane energy 2|p|²/m is 0.04 eV, as a mean over polarisations. The first transition at that point whose mean Kane energy is 1 eV or more lies 2.03 eV higher.", "Some polarisation reaches 1 per μm at 3.55 eV, and at 3.84 eV all of them do, a spread of 0.29 eV. The first polarisation lies along b and the last nearly perpendicular to the ab plane, 90° apart. In between, the strongest absorption falls back to 0.41 per μm, at 3.72 eV.", "Up to 11 eV, the mean ε₂, smoothed by 0.1 eV, has peaks of 4.1 at 4.3 eV, 7.4 at 6.1 eV and 5.5 at 9.0 eV.", "Spin–orbit coupling, which is left out, narrows the least direct gap by 0.10 eV, and may move the onsets by as much."]}, "run_times": {"this_property": ["HSE06 single point with band energies (12 atoms, 30 k-points, bands at 5 k-points): 2.0 min on 16 vCPUs (AMD EPYC).", "r²SCAN+rVV10 single point with independent-particle optics (12 atoms, 60 k-points, 30-point k-mesh for the optics, 130 bands, k·p interpolation between the k-points): 68 s on 4 vCPUs (AMD EPYC).", "r²SCAN+rVV10 single point with independent-particle optics (12 atoms, 60 k-points, 1 k-point for the optics, 45 empty bands): 32 s on 4 vCPUs (AMD EPYC).", "Together these used 38 vCPU-minutes."]}}